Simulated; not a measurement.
{"formula": "Sr6N2Po3", "space_group": "I4/mmm", "property": "refractive index and optical absorption", "method": {"name": "r²SCAN+rVV10 by independent particles, moved to HSE06's gap, without excitons, local fields, phonons or spin–orbit coupling", "program": "dft", "known_error": "In our tests on 54 crystals with direct gaps over 1.2 eV, it missed the refractive index measured below the gap by 3% on average, while Abbe numbers were about a quarter too high, and absorption near the edge was often only half the measured."}, "notes": ["If p, d or f levels of Po form a band edge, spin–orbit coupling mixes them, which can brighten a weak or forbidden transition, though not one that parity forbids, and can shrink the spread between polarisations.", "The onsets share the error of HSE06's gap. We have no test against measurement on compounds of Po or At, and in our tests on 56 of Tl, Pb or Bi, HSE06 without spin–orbit coupling missed the measured gap by 0.5 eV on average, and was usually too wide.", "The remaining notes are on the crystal's structure and ground state.", "Nearly all the compounds of Po from which the hull is built are copies of like elements' compounds, so a missing competing phase is likelier than usual.", "With spin–orbit coupling a gap in r²SCAN+rVV10 is usually too narrow, so it needn't be nearer the real one than the gap without."], "caution": "Some of these results are doubtful; see the notes after them.", "values": {"refractive_index_at_long_wavelengths": 2.52, "electronic_permittivity": 6.35, "refractive_index_at_589_nm": 2.72, "refractive_index_at_589_nm_by_polarisation": {"across c": 2.7, "along c": 2.77}, "birefringence_at_long_wavelengths": 0.15, "birefringence_at_589_nm": 0.074, "abbe_number": null, "onset_of_direct_absorption_at_1_per_μm_eV": 1.48, "onset_above_band_gap_eV": 0.19, "onset_of_direct_absorption_at_10_per_μm_eV": 2.88, "direct_absorption_at_589_nm_per_μm": 7.4, "efficiency_of_an_ideal_solar_cell_0.5_μm_thick_by_direct_absorption_percent": 28.3}, "structure": {"cell": {"a": 5.062, "c": 27.248}, "sites": [["Sr", "4e", 0, 0, 0.3092], ["Sr", "8g", 0, 0.5, 0.086], ["N", "4e", 0, 0, 0.3954], ["Po", "2a", 0, 0, 0], ["Po", "4e", 0, 0, 0.1801]], "relaxed_in": "r²SCAN+rVV10", "starting_structure": "a guess, made by putting other elements into another crystal's structure, with its cell estimated from like compounds, by learned potentials and a fit to DFT's volumes"}, "ground_state": {"method": "r²SCAN+rVV10", "program": "dft", "energy_above_hull_meV_per_atom": 0, "magnetic_order": "none"}, "notes_on_the_results": {"notes": ["Every transition is moved up by 0.38 eV, which makes the least direct gap 1.28 eV, as in HSE06. That is also its band gap.", "The transition across r²SCAN+rVV10's least direct gap, at Γ, is weak: its Kane energy 2|p|²/m is 0.63 eV, as a mean over polarisations (0.94 across c and 0.00 along c). That is summed over the 2 transitions within about 0.03 eV of the lowest. The first transition at that point whose mean Kane energy is 1 eV or more lies 0.34 eV higher.", "Some polarisation reaches 1 per μm at 1.46 eV, and at 1.66 eV all of them do, a spread of 0.20 eV. By axis, it is first reached at 1.66 eV across c and 1.46 eV along c.", "Up to 8 eV, the mean ε₂, smoothed by 0.1 eV, has peaks of 1.8 at 2.2 eV, 7.0 at 3.8 eV, 8.4 at 5.1 eV and 8.1 at 5.7 eV.", "Light of 589 nm lies above the direct gap, so the index there is the real part of a complex one, which we haven't tested and which can change fast with the wavelength. The mean index doesn't rise from 656 nm to 486, where it is 2.73 and 2.72, so it has no Abbe number.", "Sunlight (AM1.5G) offers 36.3 mA/cm² above the band gap of 1.28 eV, of which a film 500 nm thick on a mirror, with no reflection at its front, absorbs 31.3. With only the radiative loss of a perfect absorber with that gap, a film's efficiency would be 28.3%.", "Spin–orbit coupling, which is left out, narrows the least direct gap by 0.19 eV, and may move the onsets by as much. The absorption at 589 nm could then be much stronger.", "The remaining notes are on the crystal's structure and ground state.", "Spin–orbit coupling narrows the gap in r²SCAN+rVV10 little, if at all. In our tests on such compounds of Pb, Bi or Po, that gap was typically 20 to 30% narrower than HSE06's, which may itself be too wide."]}, "run_times": {"this_property": ["HSE06 single point with band energies (11 atoms, 49 k-points, bands at 3 k-points): 21 s on 16 vCPUs (AMD EPYC).", "r²SCAN+rVV10 single point with independent-particle optics, 2 runs (11 atoms, 100 k-points): 87 s (1 k-point for the optics, 49 empty bands) and 12 min (91 empty bands, k·p interpolation between the k-points) on 4 vCPUs (Intel Xeon).", "Together these used 59 vCPU-minutes."]}}